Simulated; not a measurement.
{"formula": "CaGa4O7", "space_group": "C2/c", "property": "point defect", "of": {"defect": "Cl on O's site", "site": ["O", "4e", 0, 0.464, 0.25]}, "method": {"name": "r²SCAN supercell at one k-point, searched from several starting structures in PBEsol, corrected for its size, and set against HSE06's band edges", "program": "VASP 6.6.1, with our DFT code for the band edges and the permittivity, and pydefect 0.10.1 for the correction"}, "notes": ["Only the nearest neighbours are listed, so longer bonds may be left out.", "The remaining notes are on the crystal's structure and ground state.", "The gap in r²SCAN is typically 20 to 30% too narrow, by our tests."], "caution": "Some of these results are doubtful; see the notes after them.", "structure": {"cell": {"a": 13.113, "b": 9.119, "c": 5.617, "beta": 104.78}, "sites": [["Ca", "4e", 0, 0.2066, 0.25], ["Ga", "8f", 0.121, 0.4365, 0.7447], ["Ga", "8f", 0.16, 0.0852, 0.8134], ["O", "4e", 0, 0.464, 0.25], ["O", "8f", 0.1136, 0.25, 0.6355], ["O", "8f", 0.1141, 0.0659, 0.0935], ["O", "8f", 0.1929, 0.4384, 0.0801]], "relaxed_in": "r²SCAN", "starting_structure": "a measured one from the Crystallography Open Database"}, "values": {"stable_charges": null, "transition_levels": null, "formation_energy_with_fermi_level_at_valence_band_top_eV": null, "formation_energy_with_fermi_level_in_mid_gap_eV": null}, "ground_state": {"method": "r²SCAN", "program": "our DFT code", "energy_above_hull_meV_per_atom": 0, "magnetic_order": "none"}, "notes_on_the_results": {"notes": ["Charges from +1 to −1 were calculated, in a supercell of 96 atoms whose images lie 10.7 Å apart. There, at one mean-value k-point, away from Γ, VASP relaxed eleven defect structures with PBEsol, and then, with r²SCAN, the best at each charge that the defect held. A relaxation stops, often at its first step in the second functional, once it is predicted to gain under 4 meV more in the first or 8 meV in the second, and that gain is counted. One that runs out of steps may have up to 50 meV left. The size correction (after Kumagai and Oba) uses a static permittivity of 7.0 to 15.1 by axis. Of two sites it is on the one that is lowest at a charge of +1, by 0.27 eV in PBEsol. Its other charges were started only there, and on another site its levels may differ. Of the four sites that O has, only three were calculated.", "The band edges are HSE06's, by our DFT code, 4.5 eV apart. Aligned by the mean electrostatic potential, HSE06's valence-band top lies 0.79 eV below r²SCAN's, and its conduction-band bottom 0.38 eV above r²SCAN's, whose gap is 3.30 eV with the supercell's settings. Unless it is said below, a deep level stays put while those edges move, so its depth changes by that edge's shift.", "The defect's levels aren't settled, since at a charge of −1 the whole cell rearranged. Started from the same rearrangement, the perfect supercell gains nothing that matters in PBEsol, so the rearrangement is the defect's own, and reaches too far for this cell.", "The study goes on without counting those runs of the defect, so none of the numbers below is settled. That leaves no calculated state at a charge of −1, though one there may be stable. It may lie far lower, so any formation energy below may be far too high, and any charge beyond those that were calculated is a guess. As the Fermi level rises through the gap, the defect's charge goes from +1 to 0. (+1/0) is shallow: no deeper state of its electron was found, and a hydrogen-like model with a calculated band mass of 0.37 free-electron masses binds it by roughly 0.056 eV.", "At a charge of +1, it has 4 Ga at 2.54 to 2.85 Å, 1 Ca at 2.76 Å and 6 O at 2.96 to 3.04 Å, where O had 4 Ga at 1.83 to 2.84 Å, 1 Ca at 2.35 Å and 6 O at 2.87 to 2.93 Å, and 2 Ga atoms have moved 0.8 Å away from the defect's site.", "Formation energy, not settled: 0.94 eV with the Fermi level in mid-gap (−1.30 eV at the valence-band top and 3.12 eV at the conduction-band bottom), under the conditions of growth that favour the defect most, with chemical potentials, counted from the elements at 0 K, of −2.46 eV for Cl and −3.36 eV for O, in equilibrium with solid Ga₂O₃ from the Materials Project, solid GaO from our own calculations and solid CaGaO₂Cl from OQMD. Where the energy is below zero, the defect would form until it had moved the Fermi level.", "At a charge of −1 at least one starting structure didn't settle, or rearranged the whole cell, and is left out. It didn't settle on every site, so a lower one may have been missed. At a charge of −1 the extra electrons spread widely from each of the search's usual starting structures that settled in PBEsol, whose conduction band lies too low. So three distorted starting structures were relaxed again at a k-point where that band lies 0.74 eV higher. The lowest structure that kept those electrons localised is the best at that charge back at the usual k-point, but its distortion reaches too far for this cell. A DX centre isn't ruled out.", "These further numbers aren't settled. A state at a charge of −1 isn't counted, since the whole cell rearranged. If it is counted, then by r²SCAN's own states, at +1 and −1, (+1/−1) lies 0.59 eV below the conduction-band bottom."], "on_the_method": {"known_error": "Twenty donors' levels were 0.15 eV from measured ones on average, but the seven deeper than 0.1 eV were 0.4 off and the worst 1.4; formation energies were 0.5 eV off for Schottky and Frenkel pairs, nearly all in halides, and a like calculation of neutral oxygen vacancies was 0.8 eV off."}}, "run_times": {"this_property": ["Our DFT code, r²SCAN single point (24 atoms, 32 k-points): 11 s on 4 vCPUs (Intel Xeon 6975P-C).", "Our DFT code, HSE06 single point with band energies (24 atoms, 24 k-points, bands at 1 k-point): 82 s on 16 vCPUs (AMD EPYC).", "Our DFT code, r²SCAN single point with band energies (24 atoms, 60 k-points, bands at 4 k-points): 18 s on 4 vCPUs (Intel Xeon 6975P-C).", "Our DFT code, r²SCAN DFPT Γ-point phonons, permittivity and Born charges with their ground state (24 atoms, 32 k-points, further k-points of its own for the field's response): 77 s on 16 vCPUs (AMD EPYC).", "pydefect, finite-size charge corrections, 13 runs: 2 to 3 s each on 4 vCPUs (AMD EPYC), summing to 31 s.", "Its runs, timed or not, include those on the perfect crystal, and any on an element, but not those behind its hull of competing phases."]}}